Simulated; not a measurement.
{"fragment": "CH3CH2CH2CH3", "formula": "C4H10", "face": "Ni(111)", "about": "Part of a network of reactions for the thermal atomic layer deposition of Ni on itself. The slab was cut from the crystal at rev-vdW-DF2's lattice (a = 3.497 Å), and is 6.1 Å thick, with its lowest 50% of atoms held. It's a magnet in rev-vdW-DF2, with up to 0.7 μB on an atom, and the learned potentials that proposed its structures take no spin. In rev-vdW-DF2's tests of this slab with Cl, CO and an adatom, a finer k-mesh than the energies' moved an energy of adsorption by up to 0.01 eV (0.8%), a wider cell (where the site was the same) by 0.007 eV (0.4%), and more held layers by 0.01 eV (0.6%), where the percentages are of those energies' mean size. r²SCAN+rVV10 makes the clean slab a stronger magnet than rev-vdW-DF2 does (0.81 μB an atom against 0.65), and can stand apart on it: counted from CH₄ and H₂, it puts a C atom 0.48 eV higher, against at most 0.13 on the pure metals without spin.", "method": "Plane-wave PAW DFT. rev-vdW-DF2 made the structures and vibrations, from starts that learned potentials proposed, and r²SCAN+rVV10, optB88-vdW and RPBE are single points on those structures. optB88-vdW is close kin to rev-vdW-DF2, so their agreement shows little, and RPBE has no dispersion, so it binds large fragments too weakly. A star marks what is adsorbed. Each fragment is alone in its cell on a clean face, where a film that grows is crowded and rough. Energies are electronic, with no zero-point energy unless they say so. The slab is Ni64, with its lowest 32 atoms held, in a cell of 0.85 nm² by 25 Å, with a dipole correction. Its k-mesh is 2×2 shifted for structures and 3×3 shifted for energies, which are extrapolated from a Gaussian smearing of 0.2 eV. Each energy had a search for lower electronic states. rev-vdW-DF2's also tested for a magnet, and the other methods have spin only where it found one. Free molecules and solids were relaxed in rev-vdW-DF2 too, in cells and meshes of their own, and each method has one cutoff for them and the slab. Atoms count as bonded within 1.22 times the sum of their covalent radii plus 0.1 Å, and hollows of different stacking aren't told apart. Wavenumbers are with the slab held still, so by the reduced mass the stretch of a bond to one of its atoms is too low, by up to about half where that atom is much the lighter.", "search": "The learned potential PET-MAD relaxed 112 starts, which were made by docking it at random sites. It then tried 64 changes to the lowest. Another learned potential relaxed 144 more starts. DFT relaxed 5 of the proposed structures.", "known_errors": ["Against 9 binding energies of H, O and small molecules on Ru, Rh and Ir, derived from measurements, the mean absolute error was 0.33 eV (29% of the mean size) in rev-vdW-DF2, 0.49 (43%) in r²SCAN+rVV10, 0.33 (29%) in optB88-vdW and 0.29 (25%) in RPBE. In rev-vdW-DF2, all of them were too strong. RPBE's error is mostly that of NH₃ and two alkanes, which it binds too weakly or not at all. In rev-vdW-DF2, 7 differences between them of over 0.2 eV (0.61 on average) were 25% off, and 100% had the right sign. So rev-vdW-DF2 missed our pass mark (0.2 eV and 25%, with differences under 50% off and 85% right in sign). Trends between faces are barely tested. No measured case had a halogen, a precursor or a large ligand, or was on Mo or a compound.", "A random 75 early fragments were searched again, about three times as hard and from another seed. In rev-vdW-DF2 that found a state over 0.1 eV lower (3% of a mean formation energy) in 6 of them, by at most 0.8 eV. The larger ones among them had had about 50 to 65 starts on PET-MAD, where later ones have 112."], "adsorption_energy_eV": {"reaction": "CH3CH2CH2CH3(g) → CH3CH2CH2CH3*", "rev-vdW-DF2": -0.46, "r²SCAN+rVV10": -0.58, "optB88-vdW": -0.57, "RPBE": 0.32, "range": "0.90 eV, 187% of their mean size (0.12 eV without RPBE)", "signs": "differ, but only by RPBE's"}, "formation_energy_eV": {"reaction": "4 CH4(g) → CH3CH2CH2CH3* + 3 H2(g)", "rev-vdW-DF2": 1.49, "r²SCAN+rVV10": 1.63, "optB88-vdW": 1.39, "RPBE": 2.7, "range": "1.31 eV, 73% of their mean size (0.24 eV without RPBE)", "signs": "agree"}, "desorption": {"about": "Whole, by detailed balance with an ideal gas, assuming that every collision sticks with no barrier, on 15 sites a nm². It may react sooner. The adsorbate's atoms vibrate harmonically on a rigid slab, with imaginary modes and those under 50 cm⁻¹ raised to that, which understates the entropy of what is loosely bound.", "°C": [200, 300, 400], "rev-vdW-DF2_zero_point_change_on_adsorbing_eV": -0.03, "free_energy_of_adsorption_at_10_Pa_eV": {"rev-vdW-DF2": [0.65, 0.87, 1.1], "r²SCAN+rVV10": [0.53, 0.75, 0.98], "optB88-vdW": [0.54, 0.76, 0.98]}, "log10_rate_constant_per_s": {"rev-vdW-DF2": [10.9, 11.7, 12.2], "r²SCAN+rVV10": [9.7, 10.6, 11.3], "optB88-vdW": [9.7, 10.7, 11.3], "range": [1.2, 1.1, 0.9]}, "unbound_at_this_structure_or_too_weakly_bound_for_a_rate_in": ["RPBE"]}, "in_rev-vdW-DF2": {"bonded": "no bond to the slab", "bonds_to_the_slab_Å": "none, and the nearest contact is 2.41 Å", "own_bonds_Å": {"C1–C5": 1.52, "C5–C8": 1.52, "C8–C11": 1.52}, "bader_charge_e": -0.04, "bader_charges_e": {"C1": 0.02, "C5": 0.05, "C8": 0.05, "C11": 0.02}, "work_function_eV": {"clean": 5.33, "with_it": 4.85}, "moment_of_the_cell_μB": {"clean": 41.45, "with_it": 41.36}, "largest_move_of_a_slab_atom_Å": 0.01, "wavenumbers_cm-1": "31 49 55 78 78 95 149 230 259 267 423 690 768 825 918 948 1003 1050 1132 1143 1227 1260 1272 1332 1352 1354 1397 1409 1423 1425 1437 1438 2771 2781 2854 2857 2925 2933 2961 2964 2999 3000", "structure_Å": "C1 0.00 0.00 3.36; H2 0.06 -1.10 3.31; H3 -0.61 0.33 2.49; H4 -0.56 0.28 4.26; C5 1.38 0.65 3.33; H6 1.93 0.30 2.42; H7 1.98 0.29 4.19; C8 1.33 2.17 3.33; H9 0.79 2.51 2.42; H10 0.73 2.53 4.18; C11 2.71 2.81 3.36; H12 3.27 2.54 4.27; H13 2.66 3.91 3.31; H14 3.32 2.48 2.49"}, "run_times": ["a search for a fragment's poses with the learned potential PET-MAD (78 atoms): 516 s on 16 vCPUs (AMD EPYC).", "relaxations with a learned potential, and not DFT (78 atoms): 8 s on one shared H100.", "rev-vdW-DF2 relaxation of a slab, 6 runs (64 to 78 atoms): 78 to 1,636 s each on 16 vCPUs (AMD EPYC, Intel Xeon).", "rev-vdW-DF2 single point on a slab, with a search for lower electronic states, 3 runs (64 to 78 atoms): 123 to 264 s each on 16 vCPUs (AMD EPYC, Intel Xeon).", "r²SCAN+rVV10 single point on a slab, with a search for lower electronic states, 2 runs (64 to 78 atoms): 627 to 859 s each on 16 vCPUs (AMD EPYC, Intel Xeon).", "optB88-vdW single point on a slab, with a search for lower electronic states, 2 runs (64 to 78 atoms): 216 to 463 s each on 16 vCPUs (AMD EPYC, Intel Xeon).", "RPBE single point on a slab, with a search for lower electronic states, 2 runs (64 to 78 atoms): 187 to 305 s each on 16 vCPUs (Intel Xeon).", "rev-vdW-DF2 force constants of an adsorbate by finite differences in the DFT code, 3 runs (78 atoms): 452 to 1,570 s each on 16 vCPUs (AMD EPYC, Intel Xeon)."]}